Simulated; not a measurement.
{"formula": "MgZr2Mn", "space_group": "P4/mmm", "property": "Bader charges", "method": {"name": "r²SCAN, with Bader's analysis of the density", "program": "our DFT code", "known_error": "In our tests on over 100 crystals, our DFT code's and VASP's mean charges of an element differed by 0.01 e in the median, and by about 0.3 e at most, in perchlorates, where our DFT code's match a calculation with all the electrons."}, "notes": ["A Bader charge is not an oxidation state: in a salt it's usually smaller, and in an alloy it also counts how the atoms share the space.", "Our own script averages the atoms' charges, and gives any maximum of the density on a bond between two like atoms of a non-metal or metalloid to those atoms.", "Electrons between the atoms, as in an electride, count as an atom's unless the density has a maximum there.", "The remaining notes are on the crystal's structure and ground state.", "r²SCAN can give a metal moments that are too large, or that the real one lacks, and can choose the wrong order."], "caution": "The crystal's structure or ground state is in some doubt; see the notes after the results.", "values": {"mean_charges_e": {"Mg": 1.15, "Zr": -0.12, "Mn": -0.92}, "mean_basin_volumes_Å3": {"Mg": 10.1, "Zr": 26.7, "Mn": 20.2}}, "structure": {"cell": {"a": 3.05, "c": 9.006}, "sites": [["Mg", "1a", 0, 0, 0], ["Zr", "2h", 0.5, 0.5, 0.2831], ["Mn", "1b", 0, 0, 0.5]], "relaxed_in": "r²SCAN", "starting_structure": "a calculated one from the Alexandria database"}, "ground_state": {"method": "r²SCAN", "program": "our DFT code", "energy_above_hull_meV_per_atom": 67, "magnetic_order": "ferromagnetic", "kind_of_order_is_decided_in_this_method": false}, "notes_on_the_results": {"notes": ["The remaining notes are on the crystal's structure and ground state.", "The magnetic order is undecided, since the lowest states are too close to rank with confidence."]}, "run_times": {"this_property": ["Our DFT code, r²SCAN single point with Bader charges (4 atoms, 2,420 k-points, spin-polarised): 57 s on 4 vCPUs (AMD EPYC)."]}}